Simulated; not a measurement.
{"formula": "BaCaTe4", "space_group": "P4/nbm", "property": "infrared spectrum", "method": {"name": "r²SCAN+rVV10, from the harmonic vibrations at Γ and the Born charges, with the response to a field in r²SCAN", "program": "dft", "known_error": "In our tests of r²SCAN on 200 measured infrared and Raman lines of 41 crystals, half of the frequencies were within 1.6% and nine in ten within 7%, soft ones worst, but no intensity was compared with a measurement."}, "notes": ["By symmetry, the optical modes are 2A1g + B1g + 2B2g + 5Eg, seen in Raman spectra alone; 3A2u + 4Eu, seen in infrared spectra alone; and A1u + 3A2g + 2B1u + B2u, seen in neither.", "Only a few kinds of bond are examined in naming a mode's motion, so it may also stretch others.", "The lines are at their harmonic, transverse frequencies. Stability away from Γ wasn't calculated. Intensities are areas, averaged over directions and for a mole of the formula as it's written. A relative one has the largest as 100, and is null where symmetry forbids the line. Brackets give the direction of the field that is absorbed. Only the main shares of the kinetic energy are given.", "The values leave out spin–orbit coupling."], "caution": "The crystal's structure or ground state is in some doubt; see the notes after the results.", "values": {"infrared_active_lines": 7, "strongest_line_cm-1": 145, "its_intensity_km_per_mol": 534, "total_intensity_km_per_mol": 868, "highest_polar_longitudinal_frequency_cm-1": 205, "lines": [{"frequency_cm-1": 35, "symmetry": "A2g", "relative_intensity": null, "raman_active": false, "kinetic_energy": "Te 82%, Ba 15%", "motion": "turns Te₂ groups"}, {"frequency_cm-1": 49, "symmetry": "Eg", "relative_intensity": null, "raman_active": true, "kinetic_energy": "Te 78%, Ba 16%"}, {"frequency_cm-1": 56, "symmetry": "Eg", "relative_intensity": null, "raman_active": true, "kinetic_energy": "Te 75%, Ba 25%", "motion": "shifts Te₂ groups"}, {"frequency_cm-1": 66, "symmetry": "Eu (⊥ c)", "relative_intensity": 0, "raman_active": false, "kinetic_energy": "Te 73%, Ba 27%"}, {"frequency_cm-1": 69, "symmetry": "B2g", "relative_intensity": null, "raman_active": true, "kinetic_energy": "Te 100%", "motion": "shifts Te₂ groups"}, {"frequency_cm-1": 73, "symmetry": "B1u", "relative_intensity": null, "raman_active": false, "kinetic_energy": "Te 100%", "motion": "shifts Te₂ groups"}, {"frequency_cm-1": 75, "symmetry": "A1u", "relative_intensity": null, "raman_active": false, "kinetic_energy": "Te 100%", "motion": "turns Te₂ groups"}, {"frequency_cm-1": 83, "symmetry": "Eg", "relative_intensity": null, "raman_active": true, "kinetic_energy": "Te 94%", "motion": "shifts Te₂ groups"}, {"frequency_cm-1": 84, "symmetry": "A1g", "relative_intensity": null, "raman_active": true, "kinetic_energy": "Te 100%", "motion": "shifts Te₂ groups"}, {"frequency_cm-1": 88, "symmetry": "Eu (⊥ c)", "relative_intensity": 0, "raman_active": false, "kinetic_energy": "Te 98%", "motion": "turns Te₂ groups"}, {"frequency_cm-1": 92, "symmetry": "Eu (⊥ c)", "relative_intensity": 11, "raman_active": false, "kinetic_energy": "Ba 49%, Te 40%"}, {"frequency_cm-1": 93, "symmetry": "A2g", "relative_intensity": null, "raman_active": false, "kinetic_energy": "Ba 79%"}, {"frequency_cm-1": 106, "symmetry": "B2u", "relative_intensity": null, "raman_active": false, "kinetic_energy": "Te 100%", "motion": "turns Te₂ groups"}, {"frequency_cm-1": 106, "symmetry": "A2u (∥ c)", "relative_intensity": 33, "raman_active": false, "kinetic_energy": "Ba 71%, Te 25%"}, {"frequency_cm-1": 108, "symmetry": "Eg", "relative_intensity": null, "raman_active": true, "kinetic_energy": "Ba 56%, Te 42%"}, {"frequency_cm-1": 109, "symmetry": "B1g", "relative_intensity": null, "raman_active": true, "kinetic_energy": "Te 100%", "motion": "turns Te₂ groups"}, {"frequency_cm-1": 145, "symmetry": "Eu (⊥ c)", "relative_intensity": 100, "raman_active": false, "kinetic_energy": "Ca 83%, Te 15%"}, {"frequency_cm-1": 149, "symmetry": "Eg", "relative_intensity": null, "raman_active": true, "kinetic_energy": "Ca 89%"}, {"frequency_cm-1": 157, "symmetry": "A2g", "relative_intensity": null, "raman_active": false, "kinetic_energy": "Ca 88%"}, {"frequency_cm-1": 165, "symmetry": "A2u (∥ c)", "relative_intensity": 5, "raman_active": false, "kinetic_energy": "Te 84%, Ca 16%", "motion": "stretches Te–Te"}, {"frequency_cm-1": 171, "symmetry": "A1g", "relative_intensity": null, "raman_active": true, "kinetic_energy": "Te 100%", "motion": "stretches Te–Te"}, {"frequency_cm-1": 181, "symmetry": "B1u", "relative_intensity": null, "raman_active": false, "kinetic_energy": "Te 100%", "motion": "stretches Te–Te"}, {"frequency_cm-1": 182, "symmetry": "B2g", "relative_intensity": null, "raman_active": true, "kinetic_energy": "Te 100%", "motion": "stretches Te–Te"}, {"frequency_cm-1": 195, "symmetry": "A2u (∥ c)", "relative_intensity": 13, "raman_active": false, "kinetic_energy": "Ca 74%, Te 17%"}]}, "structure": {"origin_choice": 2, "cell": {"a": 7.005, "c": 8.461}, "sites": [["Ba", "2a", 0.25, 0.25, 0], ["Ca", "2b", 0.25, 0.25, 0.5], ["Te", "8m", 0.1091, 0.8909, 0.2734]], "relaxed_in": "r²SCAN+rVV10", "starting_structure": "a calculated one from the Alexandria database"}, "ground_state": {"method": "r²SCAN+rVV10", "program": "dft", "energy_above_hull_meV_per_atom": 34, "magnetic_order": "none"}, "notes_on_the_results": {"notes": ["The Born charges, as means over directions and each element's atoms, are 2.69 for Ba, 2.57 for Ca and −1.32 for Te. A line's dipole needn't follow from the mean Born charges, since their principal values run from −2.33 to −0.22 for Te.", "The remaining notes are on the crystal's structure and ground state.", "In r²SCAN+rVV10, a gap as narrow as this crystal's is often half the real one, or less."]}, "run_times": {"this_property": ["r²SCAN+rVV10 finite-difference Γ-point phonons with their ground state (12 atoms, 64 k-points): 83 s on 16 vCPUs (Intel Xeon).", "r²SCAN DFPT permittivity and Born charges with their ground state (12 atoms, 64 k-points, further k-points of its own for the field's response): 39 s on 16 vCPUs (AMD EPYC).", "Together these used 33 vCPU-minutes."]}}